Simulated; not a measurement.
{"formula": "Ga27As26N", "space_group": "P1", "property": "surface energy and band edges", "of": {"face": "(0 0 1)", "terminations": ["As, with Ga at 0.17 Å, As at 0.56 Å, Ga at 0.70 Å and As at 1.08 Å beneath it as cut", "As, with Ga at 0.12 Å, Ga at 0.24 Å, As at 0.40 Å and Ga at 0.77 Å beneath it as cut"]}, "method": {"name": "r²SCAN on a slab", "program": "dft"}, "notes": ["The cut breaks 10.0 Ga–As (2.43 to 2.50 Å) bonds per nm², for the two new faces together.", "The slab's two sides differ, so its energy and stress are their means, and any pair of numbers is in the order of the terminations.", "The slab is bare and stoichiometric. A learned potential (PET-OMat) chose its cut."], "caution": "Some of these results are doubtful; see the notes after them.", "values": {"mean_surface_energy_J_per_m2": null, "ionisation_energy_eV": null, "electron_affinity_eV": null}, "structure": {"cell": {"a": 6.882, "b": 13.181, "c": 14.335, "alpha": 67.9, "beta": 85.42, "gamma": 85.01}, "sites": [["Ga", "1a", 0, 0, 0], ["Ga", "1a", 0.0177, 0.1609, 0.4059], ["Ga", "1a", 0.0405, 0.0774, 0.6989], ["Ga", "1a", 0.1148, 0.2237, 0.1156], ["Ga", "1a", 0.1475, 0.2975, 0.8168], ["Ga", "1a", 0.1812, 0.3713, 0.5194], ["Ga", "1a", 0.2198, 0.4449, 0.2231], ["Ga", "1a", 0.2599, 0.5225, 0.9256], ["Ga", "1a", 0.2938, 0.5942, 0.6295], ["Ga", "1a", 0.3386, 0.6636, 0.334], ["Ga", "1a", 0.3704, 0.7435, 0.0373], ["Ga", "1a", 0.4067, 0.8224, 0.7366], ["Ga", "1a", 0.4372, 0.8952, 0.4421], ["Ga", "1a", 0.482, 0.9686, 0.1477], ["Ga", "1a", 0.5194, 0.041, 0.8449], ["Ga", "1a", 0.573, 0.1292, 0.5289], ["Ga", "1a", 0.605, 0.1901, 0.2831], ["Ga", "1a", 0.6293, 0.2587, 0.9705], ["Ga", "1a", 0.6667, 0.3339, 0.6692], ["Ga", "1a", 0.7044, 0.3786, 0.3759], ["Ga", "1a", 0.7416, 0.4822, 0.0754], ["Ga", "1a", 0.7755, 0.5571, 0.7779], ["Ga", "1a", 0.8087, 0.6281, 0.4793], ["Ga", "1a", 0.8485, 0.6998, 0.1887], ["Ga", "1a", 0.8888, 0.7797, 0.8882], ["Ga", "1a", 0.9213, 0.8525, 0.5898], ["Ga", "1a", 0.9612, 0.9253, 0.2972], ["As", "1a", 0.0252, 0.804, 0.0298], ["As", "1a", 0.0615, 0.8817, 0.7291], ["As", "1a", 0.0897, 0.9627, 0.4333], ["As", "1a", 0.1371, 0.0294, 0.1391], ["As", "1a", 0.1745, 0.1032, 0.8408], ["As", "1a", 0.2103, 0.1797, 0.5378], ["As", "1a", 0.2466, 0.2488, 0.259], ["As", "1a", 0.2868, 0.3262, 0.9562], ["As", "1a", 0.3226, 0.3991, 0.6586], ["As", "1a", 0.368, 0.4664, 0.363], ["As", "1a", 0.3983, 0.5482, 0.066], ["As", "1a", 0.4342, 0.6257, 0.7666], ["As", "1a", 0.4671, 0.6983, 0.4716], ["As", "1a", 0.5096, 0.7718, 0.1768], ["As", "1a", 0.5456, 0.8452, 0.8783], ["As", "1a", 0.5833, 0.927, 0.577], ["As", "1a", 0.6216, 0.9983, 0.2883], ["As", "1a", 0.6572, 0.0671, 0.9875], ["As", "1a", 0.6947, 0.1435, 0.6832], ["As", "1a", 0.7669, 0.2855, 0.1136], ["As", "1a", 0.8032, 0.3612, 0.8104], ["As", "1a", 0.836, 0.4308, 0.5079], ["As", "1a", 0.8742, 0.5021, 0.2193], ["As", "1a", 0.9155, 0.5848, 0.917], ["As", "1a", 0.9494, 0.6567, 0.6188], ["As", "1a", 0.9932, 0.7295, 0.3248], ["N", "1a", 0.7264, 0.2146, 0.3984]], "relaxed_in": "r²SCAN", "starting_structure": "a calculated one from the Open Quantum Materials Database", "slab": {"atoms": 108, "thickness_A": 26.5, "surface_cell": {"a": 6.88, "b": 13.18, "gamma": 85.0}}}, "ground_state": {"method": "r²SCAN", "program": "dft", "energy_above_hull_meV_per_atom": 28, "magnetic_order": "none"}, "notes_on_the_results": {"notes": ["As cut, the slab has an electric field inside, from a polar cut or from charge that passes between its sides, and it wasn't relaxed. Another termination of this face needn't have one. Such a field tilts a slab's levels, and makes its energy depend on its thickness. So its figures are unreliable, and none is given as a value.", "The remaining notes are on the crystal's structure and ground state.", "At its size, the gap in r²SCAN is typically 20 to 40% too narrow, by our tests, and can be under half the real one."], "on_the_method": {"known_error": "None applies, since it gives no value."}}, "run_times": {"this_property": ["The learned potential PET-OMat, first guess at the structure, which DFT may not use (54 atoms): 14 s on 4 vCPUs (AMD EPYC).", "The learned potential PET-OMat, screening and relaxations of candidate slabs, 5 runs (at most 128 atoms): from 1.7 min (1 face) to 13 min (12 faces) on 16 vCPUs, summing to 24 min.", "r²SCAN single point, 26 runs: from 44 s (54 atoms, 30 k-points) to 9.1 min (162 atoms, 20 k-points, cell with vacuum) on 16 vCPUs, summing to 1.7 h.", "r²SCAN single point, 2 runs (54 atoms, 36 k-points): 8.3 to 8.8 min each on 4 vCPUs (Intel Xeon).", "r²SCAN single point, 5 runs: from 5.7 min (216 atoms, 9 k-points, cell with vacuum) to 20 min (216 atoms, 20 k-points, cell with vacuum) on 32 vCPUs, summing to 68 min.", "r²SCAN relaxation in a fixed cell (108 atoms, 4 k-points, cell with vacuum, 4 steps): 7 s on one H100 GPU.", "r²SCAN relaxation in a fixed cell, 3 runs (4 k-points, cell with vacuum, 5 steps): from 1.7 min (108 atoms) to 2.9 min (162 atoms) on 16 vCPUs (AMD EPYC), summing to 7.1 min.", "r²SCAN single point with band energies, 4 runs: from 20 s (54 atoms, 12 k-points, bands at 1 k-point) to 8.4 min (162 atoms, 6 k-points, bands at 14 k-points, cell with vacuum) on 16 vCPUs (AMD EPYC), summing to 18 min.", "HSE06 single point (54 atoms, 4 k-points): 1.7 min on 32 vCPUs (AMD EPYC).", "Together these used 78 vCPU-hours and 7 s of an H100.", "These runs were for 10 cuts of its faces together."]}}